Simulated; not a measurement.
{"formula": "Rb4La3CeSe8", "space_group": "R-3m", "property": "band gap and magnetic moments under pressure", "method": {"name": "r²SCAN+rVV10, from cells of slightly less and more volume with the shape and atoms relaxed, at 0 K", "program": "dft", "known_error": "In our tests of r²SCAN on nine mostly stiff crystals without moments, the gap's dE/d ln V was on average 1.0 eV from the measured one and its dE/dP 7 meV per GPa, though a soft crystal's error per GPa can be many times that, and those tests say nothing of a magnet's slopes."}, "notes": ["The remaining notes are on the crystal's structure and ground state.", "r²SCAN leaves the 4f electron of trivalent Ce at the Fermi level, which can make an insulator a metal. A partly filled 4f shell has several states in r²SCAN, and a calculation can end in one that is up to 0.1 eV per atom above the lowest.", "r²SCAN+rVV10 can choose the wrong magnetic order, or give one to a crystal that really has none."], "caution": "The crystal's structure or ground state is in some doubt; see the notes after the results.", "values": {"gap_slope_with_pressure_meV_per_GPa": null, "gap_slope_with_log_volume_eV": null, "least_direct_gap_slope_with_log_volume_eV": null, "log_moment_slope_with_log_volume": 0.06, "hydrostatic_bulk_modulus_GPa": 36.4}, "structure": {"cell": {"a": 8.858, "c": 23.635}, "sites": [["Rb", "3a", 0, 0, 0], ["Rb", "9e", 0.5, 0, 0], ["La", "9d", 0.5, 0, 0.5], ["Ce", "3b", 0, 0, 0.5], ["Se", "6c", 0, 0, 0.2351], ["Se", "18h", 0.1655, 0.8345, 0.5681]], "relaxed_in": "r²SCAN+rVV10", "starting_structure": "a calculated one from the Alexandria database"}, "ground_state": {"method": "r²SCAN+rVV10", "program": "dft", "energy_above_hull_meV_per_atom": 0, "band_gap_eV": 1.05, "magnetic_order": "ferromagnetic", "kind_of_order_is_decided_in_this_method": false}, "notes_on_the_results": {"notes": ["With 2% less and more volume (steps of 0.02 in ln V), and the shape and atoms relaxed, in the same magnetic order, the pressure changes by +0.76 and −0.69 GPa, which is a bulk modulus of 36.4 GPa. Each 1% of volume changes a by 0.29% and c by 0.41%.", "The r²SCAN+rVV10 gap changes by −68 meV when squeezed and by +9 meV when stretched. Those make no single slope, as the bottom of the conduction bands moves to another k-point when squeezed. The squeezed side alone gives a dE/d ln V of 3.39 eV and the stretched side 0.45, and neither counts as a result.", "The least direct gap is given no slope, since the cell folds the bands of a smaller one.", "The integral of the spin density's size, which is 0.07 μB per atom, changes by −0.12% when squeezed and by +0.13% when stretched, so d ln m/d ln V is 0.06. The net moment doesn't change.", "The remaining notes are on the crystal's structure and ground state.", "The magnetic order is undecided, since the lowest states are too close to rank with confidence. The spins lie 8.9 Å or more apart and hardly couple, so they would be paramagnetic at all but the lowest temperatures.", "Beside the open 4f shell of trivalent Ce, the gap in r²SCAN+rVV10 usually opens at the 4f levels, and one of this size was typically a third of HSE06's in our tests."]}, "run_times": {"this_property": ["r²SCAN+rVV10 relaxation in a fixed cell, 5 runs (16 atoms, 108 k-points, spin-polarised): from 96 s (2 steps) to 3.4 min (3 steps) on 16 vCPUs (Intel Xeon), summing to 12 min.", "r²SCAN+rVV10 single point with band energies, 3 runs (16 atoms, 108 k-points, spin-polarised): from 68 s to 1.7 min (both of those: bands at 25 k-points) on 16 vCPUs (Intel Xeon), summing to 4.2 min.", "Together these used 4.4 vCPU-hours."]}}